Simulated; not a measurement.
{"material": "amorphous LaScO₃ on Si", "family": "amorphous insulators on silicon, germanium and other cubic channels", "design": {"channel": "Si", "host": "La", "guest": "Sc", "share": 0.5, "nitrogen": 0}, "what": "one periodic stack of amorphous LaScO₃ and Si(001), with two interfaces", "formula": "La22Sc22O82Si88", "method": "A stack is periodic, with two abrupt interfaces on Si(001), and has no native oxide, interlayer, hydrogen or fixed charge. The insulator has just enough extra anions to take the electrons of the faces' cut bonds. The insulator was melted and quenched between the faces by the learned potential PET-MAD, with every mass set to 25 u, under restraints that keep the channel whole, its back bonds free of anions, the anions apart and the film unpolarised. Then r²SCAN relaxed it for up to about eight steps at one k-point, with the channel's inner planes held, and lined up the two sides by the potentials at their atoms. The insulator's edges are medians over 6 cells of the glass alone, which PET-MAD quenched and r²SCAN relaxed. They are from PBE0 with 1/ε∞ of exact exchange, in one snapshot of PET-MAD's zero-point and 300 K vibrations. The channel's edges are HSE06's at r²SCAN's lattice, with the valence edge raised as spin–orbit coupling raises r²SCAN's. The code is our DFT code, but for the channel's lattice and spin–orbit shift and the glass's ε∞, which are VASP's.", "check_against_measurements": {"summary": "This method failed its check, against internal photoemission from one group on 12 channels and photoemission from seven groups on silicon. Between channels, a change in the insulator's conduction edge over the channel's valence edge was 0.68 eV off (root mean square), where 0.5 was allowed and predicting no change gives 0.70. A change of insulator was 0.69 eV off for electrons, against 0.64, and 0.87 for holes, against 0.92. Without silica, both were about twice as far off as predicting no change. Against internal photoemission, the conduction edges of insulators other than silica lay 0.5 eV too low on silicon, on average, and 0.5 eV too high on germanium. Barriers for holes were 0.7 eV too high on average, and Al₂O₃'s and HfO₂'s on silicon 0.9 to 2.3 eV too high. Nine of the alloy channels weren't compared, SiGe among them. The channel's gap, which the barrier for electrons subtracts, is unchecked, as are the density, the permittivity and the bonds.", "properties": {}}, "caveats": ["The potential feels no long-range field, and it sets where the ions near the interface end up, and so the interface's dipole. Melting eight pairs again in r²SCAN moved their mean barriers by up to 0.7 eV, and the standard errors leave that out.", "A stack has a gap if r²SCAN gives it over 0.3 eV at its one k-point. The others are averaged in, and the mean is unsound if they are the majority.", "By our own rule, a cell is partly crystallised if its cations' strongest Bragg peak is over half a perfect crystal's. Glassy ones have 0.15 to 0.4 of it, and some lie between.", "The hybrid's gaps of these glasses can miss those of real films by about 2 eV either way. Silica's is 9.9 eV against a measured 8.9 (Afanas'ev and Stesmans, 2000)."], "against_photoemission": "In this design's mean, the insulator's conduction edge over the channel's valence edge is 0.22 eV below one group's measured value, and the barrier for holes is within 0.1 eV of what follows from that group's gap of the insulator.", "this_stack": {"electron_barrier_ev": 1.629, "hole_barrier_ev": 2.71, "r2scan_gap_at_one_k_point_ev": 1.156}, "mean_of_all_stacks": {"electron_barrier_ev": 1.762, "hole_barrier_ev": 2.578, "percent_with_a_gap": 100.0}, "partly_crystallised": false, "strongest_bragg_peak_of_the_cations": 0.341, "mean_atom_of_the_channel_faces": {"bonds_to_insulator_anions": 2.0, "bonds_to_insulator_cations": 0.0, "bonds_along_the_face": 0.0, "share_with_under_four_bonds": 0.0}, "largest_force_left_ev_angstrom": 0.095, "quench_ps": 13.8, "structure_from_learned_potential": {"lattice_angstrom": [[10.88, 0.0, 0.0], [0.0, 10.88, 0.0], [0.0, 0.0, 31.5]], "sites_fractional": [["Si", 0.9857, 0.98, 0.4292], ["Si", 0.2795, 0.2564, 0.4359], ["Si", 0.0268, 0.5206, 0.4406], ["Si", 0.2271, 0.7373, 0.4352], ["Si", 0.5235, 0.0281, 0.4221], ["Si", 0.7407, 0.2425, 0.4256], ["Si", 0.4688, 0.4828, 0.4401], ["Si", 0.7753, 0.7701, 0.4317], ["Si", 0.1311, 0.3746, 0.3951], ["Si", 0.3745, 0.1315, 0.3846], ["Si", 0.1253, 0.8709, 0.3877], ["Si", 0.3694, 0.6238, 0.3929], ["Si", 0.6209, 0.3902, 0.3917], ["Si", 0.8821, 0.1265, 0.3866], ["Si", 0.6295, 0.8705, 0.3872], ["Si", 0.8832, 0.6208, 0.3924], ["Si", 0.0078, 0.2557, 0.3468], ["Si", 0.2488, 0.9994, 0.3452], ["Si", 0.9988, 0.747, 0.3455], ["Si", 0.249, 0.4989, 0.3475], ["Si", 0.5047, 0.2586, 0.345], ["Si", 0.7525, 0.0007, 0.3445], ["Si", 0.4969, 0.7455, 0.347], ["Si", 0.7519, 0.5046, 0.3474], ["Si", 0.125, 0.125, 0.3022], ["Si", 0.375, 0.375, 0.3022], ["Si", 0.125, 0.625, 0.3022], ["Si", 0.375, 0.875, 0.3022], ["Si", 0.625, 0.125, 0.3022], ["Si", 0.875, 0.375, 0.3022], ["Si", 0.625, 0.625, 0.3022], ["Si", 0.875, 0.875, 0.3022], ["Si", 0.0, 0.0, 0.259], ["Si", 0.25, 0.25, 0.259], ["Si", 0.0, 0.5, 0.259], ["Si", 0.25, 0.75, 0.259], ["Si", 0.5, 0.0, 0.259], ["Si", 0.75, 0.25, 0.259], ["Si", 0.5, 0.5, 0.259], ["Si", 0.75, 0.75, 0.259], ["Si", 0.125, 0.375, 0.2159], ["Si", 0.375, 0.125, 0.2159], ["Si", 0.125, 0.875, 0.2159], ["Si", 0.375, 0.625, 0.2159], ["Si", 0.625, 0.375, 0.2159], ["Si", 0.875, 0.125, 0.2159], ["Si", 0.625, 0.875, 0.2159], ["Si", 0.875, 0.625, 0.2159], ["Si", 0.0, 0.25, 0.1727], ["Si", 0.25, 0.0, 0.1727], ["Si", 0.0, 0.75, 0.1727], ["Si", 0.25, 0.5, 0.1727], ["Si", 0.5, 0.25, 0.1727], ["Si", 0.75, 0.0, 0.1727], ["Si", 0.5, 0.75, 0.1727], ["Si", 0.75, 0.5, 0.1727], ["Si", 0.125, 0.125, 0.1295], ["Si", 0.375, 0.375, 0.1295], ["Si", 0.125, 0.625, 0.1295], ["Si", 0.375, 0.875, 0.1295], ["Si", 0.625, 0.125, 0.1295], ["Si", 0.875, 0.375, 0.1295], ["Si", 0.625, 0.625, 0.1295], ["Si", 0.875, 0.875, 0.1295], ["Si", 0.9972, 0.0016, 0.0861], ["Si", 0.2552, 0.2452, 0.0856], ["Si", 0.0015, 0.5001, 0.0852], ["Si", 0.2457, 0.7526, 0.0858], ["Si", 0.4969, 0.002, 0.0833], ["Si", 0.7503, 0.2496, 0.0856], ["Si", 0.5013, 0.4982, 0.0872], ["Si", 0.746, 0.7546, 0.0864], ["Si", 0.1336, 0.3744, 0.0438], ["Si", 0.3698, 0.1194, 0.0363], ["Si", 0.1137, 0.8711, 0.0419], ["Si", 0.3767, 0.6276, 0.046], ["Si", 0.6207, 0.3689, 0.0426], ["Si", 0.8797, 0.1323, 0.0415], ["Si", 0.6229, 0.8776, 0.0401], ["Si", 0.8726, 0.63, 0.0443], ["Si", 0.0318, 0.2361, 0.9991], ["Si", 0.2143, 0.0058, 0.9962], ["Si", 0.9643, 0.7723, 0.9974], ["Si", 0.2724, 0.4903, 0.0024], ["Si", 0.476, 0.2724, 0.9949], ["Si", 0.7645, 0.9955, 0.9997], ["Si", 0.515, 0.7253, 0.0004], ["Si", 0.7331, 0.5172, 0.0046], ["O", 0.1237, 0.6349, 0.4507], ["O", 0.1492, 0.1227, 0.5583], ["O", 0.0511, 0.386, 0.8021], ["O", 0.6575, 0.8505, 0.7486], ["O", 0.2564, 0.5842, 0.5504], ["Sc", 0.2578, 0.9302, 0.783], ["Sc", 0.7252, 0.913, 0.6928], ["La", 0.0173, 0.1716, 0.8227], ["O", 0.3199, 0.2475, 0.7442], ["O", 0.633, 0.1323, 0.432], ["O", 0.3778, 0.3891, 0.984], ["O", 0.1638, 0.3356, 0.6681], ["La", 0.7042, 0.0312, 0.797], ["Sc", 0.6042, 0.1131, 0.9039], ["O", 0.8103, 0.7065, 0.5755], ["O", 0.7818, 0.2701, 0.4742], ["O", 0.7267, 0.3768, 0.7284], ["La", 0.4845, 0.4335, 0.7248], ["O", 0.498, 0.5857, 0.6762], ["O", 0.6087, 0.1748, 0.5801], ["O", 0.0847, 0.9751, 0.7688], ["O", 0.124, 0.1235, 0.983], ["Sc", 0.1052, 0.9749, 0.5925], ["O", 0.7253, 0.052, 0.9538], ["O", 0.4583, 0.7496, 0.9535], ["O", 0.7566, 0.2945, 0.6449], ["O", 0.5555, 0.8432, 0.6588], ["O", 0.2796, 0.7484, 0.7745], ["O", 0.2321, 0.9303, 0.952], ["O", 0.1592, 0.8946, 0.8523], ["La", 0.2536, 0.2536, 0.6112], ["Sc", 0.5823, 0.3296, 0.6127], ["La", 0.552, 0.4907, 0.9226], ["O", 0.6774, 0.6774, 0.9046], ["La", 0.2828, 0.0456, 0.8871], ["O", 0.51, 0.2698, 0.6719], ["O", 0.6419, 0.9275, 0.5423], ["La", 0.8656, 0.8644, 0.5298], ["Sc", 0.8892, 0.3637, 0.7611], ["O", 0.1651, 0.5872, 0.8574], ["Sc", 0.1596, 0.3533, 0.734], ["O", 0.5032, 0.3826, 0.8011], ["La", 0.636, 0.1264, 0.5108], ["O", 0.5495, 0.1459, 0.7477], ["Sc", 0.4062, 0.1332, 0.7043], ["O", 0.9963, 0.685, 0.7804], ["La", 0.5046, 0.9784, 0.6046], ["O", 0.2688, 0.5056, 0.7474], ["O", 0.1785, 0.2199, 0.8708], ["Sc", 0.6859, 0.2087, 0.6985], ["La", 0.4613, 0.7587, 0.7207], ["O", 0.7702, 0.6928, 0.6782], ["Sc", 0.8566, 0.3322, 0.9153], ["O", 0.4651, 0.7022, 0.5651], ["La", 0.7627, 0.6481, 0.7513], ["Sc", 0.1398, 0.6428, 0.7404], ["O", 0.3438, 0.0767, 0.645], ["Sc", 0.6786, 0.3486, 0.8238], ["O", 0.8983, 0.9758, 0.8269], ["O", 0.8135, 0.494, 0.803], ["O", 0.8684, 0.8882, 0.9851], ["O", 0.2867, 0.8113, 0.4752], ["La", 0.3714, 0.5818, 0.8189], ["O", 0.9775, 0.4618, 0.4846], ["O", 0.2354, 0.1804, 0.4771], ["O", 0.6499, 0.4756, 0.5809], ["Sc", 0.9834, 0.0409, 0.718], ["La", 0.176, 0.4084, 0.9013], ["O", 0.4125, 0.3676, 0.5854], ["La", 0.8535, 0.5085, 0.5522], ["O", 0.4923, 0.5476, 0.486], ["O", 0.9042, 0.8856, 0.697], ["O", 0.6817, 0.9504, 0.8743], ["O", 0.0092, 0.4886, 0.7215], ["O", 0.6163, 0.6115, 0.9924], ["La", 0.9541, 0.3933, 0.6566], ["O", 0.7962, 0.0784, 0.7275], ["O", 0.6767, 0.0551, 0.6542], ["Sc", 0.0135, 0.8369, 0.8178], ["O", 0.3823, 0.3609, 0.4506], ["La", 0.2339, 0.7314, 0.9125], ["O", 0.726, 0.7327, 0.4786], ["O", 0.9886, 0.7191, 0.9497], ["O", 0.1486, 0.7562, 0.6928], ["O", 0.9294, 0.9307, 0.5988], ["O", 0.3614, 0.9359, 0.5452], ["Sc", 0.8557, 0.6301, 0.9106], ["La", 0.8728, 0.9571, 0.9019], ["Sc", 0.2285, 0.9965, 0.5053], ["O", 0.0456, 0.0259, 0.4735], ["O", 0.4832, 0.9981, 0.4706], ["O", 0.0887, 0.0347, 0.6613], ["O", 0.8139, 0.2359, 0.8025], ["La", 0.5178, 0.7962, 0.4998], ["O", 0.8916, 0.1666, 0.8891], ["La", 0.9956, 0.2274, 0.5068], ["O", 0.1161, 0.8702, 0.5392], ["Sc", 0.224, 0.919, 0.6739], ["O", 0.6911, 0.3694, 0.8856], ["O", 0.532, 0.2461, 0.948], ["Sc", 0.442, 0.2055, 0.7969], ["Sc", 0.5499, 0.8218, 0.8988], ["O", 0.9635, 0.5476, 0.6143], ["O", 0.8403, 0.0859, 0.5309], ["O", 0.3795, 0.4738, 0.8848], ["Sc", 0.4192, 0.5232, 0.5483], ["O", 0.2182, 0.5549, 0.9599], ["O", 0.3397, 0.9609, 0.7241], ["Sc", 0.2664, 0.763, 0.5591], ["O", 0.8764, 0.881, 0.4448], ["O", 0.5829, 0.1742, 0.8406], ["La", 0.8235, 0.126, 0.6037], ["O", 0.5475, 0.6163, 0.7654], ["Sc", 0.9904, 0.5483, 0.8286], ["La", 0.9586, 0.7462, 0.6439], ["O", 0.0106, 0.2275, 0.737], ["O", 0.3492, 0.0551, 0.8162], ["O", 0.409, 0.7514, 0.8677], ["O", 0.9255, 0.7282, 0.8627], ["O", 0.9371, 0.3063, 0.5737], ["O", 0.4739, 0.9972, 0.9117], ["O", 0.7828, 0.4789, 0.9574], ["La", 0.6256, 0.6603, 0.6225], ["O", 0.9985, 0.3126, 0.957], ["O", 0.9452, 0.4733, 0.8879], ["O", 0.2222, 0.8433, 0.6158]]}, "structure_after_r2scan": {"lattice_angstrom": [[10.88, 0.0, 0.0], [0.0, 10.88, 0.0], [0.0, 0.0, 31.5]], "sites_fractional": [["Si", 0.9856, 0.9787, 0.4287], ["Si", 0.276, 0.2576, 0.4346], ["Si", 0.0255, 0.5175, 0.4396], ["Si", 0.2255, 0.7338, 0.4349], ["Si", 0.5225, 0.027, 0.4222], ["Si", 0.7402, 0.2403, 0.4257], ["Si", 0.4669, 0.4818, 0.4386], ["Si", 0.7732, 0.7718, 0.4305], ["Si", 0.1295, 0.3747, 0.3941], ["Si", 0.3735, 0.1304, 0.3848], ["Si", 0.1255, 0.87, 0.3877], ["Si", 0.3687, 0.6231, 0.3922], ["Si", 0.6211, 0.3887, 0.3919], ["Si", 0.8821, 0.1266, 0.3866], ["Si", 0.628, 0.8714, 0.3864], ["Si", 0.8814, 0.6205, 0.3926], ["Si", 0.0069, 0.2552, 0.3462], ["Si", 0.2485, 0.9986, 0.345], ["Si", 0.9984, 0.7461, 0.3455], ["Si", 0.2486, 0.4984, 0.3467], ["Si", 0.5043, 0.2575, 0.3451], ["Si", 0.7525, 0.0012, 0.3443], ["Si", 0.4963, 0.7451, 0.3465], ["Si", 0.7514, 0.5038, 0.3471], ["Si", 0.125, 0.125, 0.3022], ["Si", 0.375, 0.375, 0.3022], ["Si", 0.125, 0.625, 0.3022], ["Si", 0.375, 0.875, 0.3022], ["Si", 0.625, 0.125, 0.3022], ["Si", 0.875, 0.375, 0.3022], ["Si", 0.625, 0.625, 0.3022], ["Si", 0.875, 0.875, 0.3022], ["Si", 0.0, 0.0, 0.259], ["Si", 0.25, 0.25, 0.259], ["Si", 0.0, 0.5, 0.259], ["Si", 0.25, 0.75, 0.259], ["Si", 0.5, 0.0, 0.259], ["Si", 0.75, 0.25, 0.259], ["Si", 0.5, 0.5, 0.259], ["Si", 0.75, 0.75, 0.259], ["Si", 0.125, 0.375, 0.2159], ["Si", 0.375, 0.125, 0.2159], ["Si", 0.125, 0.875, 0.2159], ["Si", 0.375, 0.625, 0.2159], ["Si", 0.625, 0.375, 0.2159], ["Si", 0.875, 0.125, 0.2159], ["Si", 0.625, 0.875, 0.2159], ["Si", 0.875, 0.625, 0.2159], ["Si", 0.0, 0.25, 0.1727], ["Si", 0.25, 0.0, 0.1727], ["Si", 0.0, 0.75, 0.1727], ["Si", 0.25, 0.5, 0.1727], ["Si", 0.5, 0.25, 0.1727], ["Si", 0.75, 0.0, 0.1727], ["Si", 0.5, 0.75, 0.1727], ["Si", 0.75, 0.5, 0.1727], ["Si", 0.125, 0.125, 0.1295], ["Si", 0.375, 0.375, 0.1295], ["Si", 0.125, 0.625, 0.1295], ["Si", 0.375, 0.875, 0.1295], ["Si", 0.625, 0.125, 0.1295], ["Si", 0.875, 0.375, 0.1295], ["Si", 0.625, 0.625, 0.1295], ["Si", 0.875, 0.875, 0.1295], ["Si", 0.9974, 0.0009, 0.0862], ["Si", 0.2551, 0.2451, 0.086], ["Si", 0.0019, 0.4997, 0.0856], ["Si", 0.2463, 0.7516, 0.0862], ["Si", 0.4981, 0.0009, 0.0837], ["Si", 0.7509, 0.2489, 0.0858], ["Si", 0.5018, 0.4975, 0.0872], ["Si", 0.7467, 0.7538, 0.0862], ["Si", 0.1329, 0.3738, 0.0444], ["Si", 0.3701, 0.1182, 0.0374], ["Si", 0.1137, 0.8687, 0.0424], ["Si", 0.376, 0.6261, 0.0461], ["Si", 0.6209, 0.3676, 0.0427], ["Si", 0.8799, 0.1315, 0.0416], ["Si", 0.6227, 0.8768, 0.0397], ["Si", 0.8737, 0.6281, 0.0441], ["Si", 0.0338, 0.234, 0.9997], ["Si", 0.2158, 0.0045, 0.9979], ["Si", 0.9645, 0.7713, 0.9974], ["Si", 0.2726, 0.4872, 0.0029], ["Si", 0.4755, 0.2698, 0.9959], ["Si", 0.7663, 0.9942, 0.9999], ["Si", 0.5154, 0.7219, 0.0006], ["Si", 0.7334, 0.5153, 0.0048], ["O", 0.1219, 0.6318, 0.4503], ["O", 0.156, 0.1137, 0.5566], ["O", 0.0495, 0.3787, 0.8021], ["O", 0.6549, 0.8432, 0.7488], ["O", 0.2459, 0.5796, 0.5479], ["Sc", 0.2606, 0.9283, 0.779], ["Sc", 0.7265, 0.9011, 0.6932], ["La", 0.0191, 0.1636, 0.823], ["O", 0.3182, 0.2405, 0.7449], ["O", 0.632, 0.131, 0.432], ["O", 0.3778, 0.3864, 0.9843], ["O", 0.1669, 0.3276, 0.6695], ["La", 0.703, 0.0222, 0.7975], ["Sc", 0.6058, 0.1082, 0.9046], ["O", 0.8139, 0.6964, 0.574], ["O", 0.782, 0.2658, 0.4745], ["O", 0.7264, 0.3683, 0.7279], ["La", 0.4867, 0.4255, 0.7257], ["O", 0.5025, 0.5748, 0.6753], ["O", 0.6061, 0.1708, 0.58], ["O", 0.0858, 0.9734, 0.7705], ["O", 0.1257, 0.1211, 0.9838], ["Sc", 0.1017, 0.97, 0.5918], ["O", 0.7287, 0.0522, 0.9541], ["O", 0.4583, 0.7437, 0.9536], ["O", 0.7574, 0.2819, 0.646], ["O", 0.5476, 0.8352, 0.6579], ["O", 0.2728, 0.7454, 0.7763], ["O", 0.2378, 0.9279, 0.9544], ["O", 0.1385, 0.8942, 0.8625], ["La", 0.2527, 0.2515, 0.6106], ["Sc", 0.5831, 0.3249, 0.6134], ["La", 0.551, 0.4831, 0.9235], ["O", 0.6756, 0.6697, 0.9041], ["La", 0.2833, 0.0397, 0.8879], ["O", 0.5091, 0.2618, 0.6717], ["O", 0.6411, 0.921, 0.5439], ["La", 0.8633, 0.8582, 0.5298], ["Sc", 0.8869, 0.356, 0.7616], ["O", 0.1631, 0.5839, 0.8571], ["Sc", 0.1595, 0.3486, 0.7348], ["O", 0.5022, 0.3754, 0.8019], ["La", 0.6396, 0.1204, 0.511], ["O", 0.5467, 0.1395, 0.7475], ["Sc", 0.4036, 0.1295, 0.704], ["O", 0.9954, 0.6789, 0.7811], ["La", 0.5038, 0.9741, 0.6046], ["O", 0.2694, 0.502, 0.7485], ["O", 0.1836, 0.217, 0.8705], ["Sc", 0.6841, 0.1977, 0.699], ["La", 0.4599, 0.7479, 0.7188], ["O", 0.7651, 0.6956, 0.6778], ["Sc", 0.8576, 0.3254, 0.916], ["O", 0.4591, 0.691, 0.5643], ["La", 0.762, 0.6427, 0.7517], ["Sc", 0.1391, 0.6379, 0.7411], ["O", 0.3385, 0.0717, 0.644], ["Sc", 0.6773, 0.339, 0.825], ["O", 0.8966, 0.9662, 0.8259], ["O", 0.8113, 0.4864, 0.8034], ["O", 0.8689, 0.8868, 0.9851], ["O", 0.285, 0.8049, 0.4757], ["La", 0.3694, 0.5795, 0.8195], ["O", 0.9788, 0.4552, 0.4836], ["O", 0.2289, 0.1838, 0.4761], ["O", 0.6648, 0.4659, 0.5841], ["Sc", 0.9824, 0.0337, 0.719], ["La", 0.1744, 0.4044, 0.9012], ["O", 0.4131, 0.3678, 0.5853], ["La", 0.8626, 0.4996, 0.5545], ["O", 0.4894, 0.5464, 0.4848], ["O", 0.9073, 0.8748, 0.6999], ["O", 0.6832, 0.9446, 0.8753], ["O", 0.0095, 0.4848, 0.7218], ["O", 0.6179, 0.6101, 0.9922], ["La", 0.9548, 0.3807, 0.6582], ["O", 0.7954, 0.0689, 0.7275], ["O", 0.6759, 0.0434, 0.6544], ["Sc", 0.0162, 0.8292, 0.8195], ["O", 0.3788, 0.3616, 0.4499], ["La", 0.2313, 0.7294, 0.9138], ["O", 0.7218, 0.7356, 0.4771], ["O", 0.9884, 0.72, 0.9492], ["O", 0.1542, 0.7526, 0.6936], ["O", 0.9269, 0.9224, 0.5992], ["O", 0.3588, 0.9268, 0.5453], ["Sc", 0.8545, 0.6239, 0.9111], ["La", 0.8775, 0.9508, 0.9012], ["Sc", 0.2264, 0.9956, 0.5058], ["O", 0.0469, 0.0228, 0.4729], ["O", 0.4833, 0.9957, 0.4709], ["O", 0.0838, 0.0267, 0.6611], ["O", 0.8125, 0.2279, 0.8025], ["La", 0.5145, 0.7919, 0.5001], ["O", 0.8986, 0.1615, 0.8887], ["La", 0.9983, 0.2223, 0.5069], ["O", 0.1114, 0.8674, 0.5382], ["Sc", 0.2235, 0.9152, 0.672], ["O", 0.6905, 0.3571, 0.8871], ["O", 0.53, 0.2411, 0.949], ["Sc", 0.4399, 0.198, 0.7975], ["Sc", 0.549, 0.8168, 0.8992], ["O", 0.9643, 0.5413, 0.6178], ["O", 0.8425, 0.0804, 0.5308], ["O", 0.3796, 0.473, 0.8857], ["Sc", 0.4077, 0.5182, 0.5459], ["O", 0.2158, 0.5499, 0.9604], ["O", 0.3411, 0.9543, 0.722], ["Sc", 0.2599, 0.7588, 0.5577], ["O", 0.8757, 0.8807, 0.4441], ["O", 0.5815, 0.166, 0.8405], ["La", 0.8222, 0.1171, 0.6043], ["O", 0.5465, 0.6095, 0.7652], ["Sc", 0.9881, 0.5417, 0.8289], ["La", 0.9637, 0.7402, 0.6452], ["O", 0.0085, 0.2229, 0.7359], ["O", 0.3455, 0.047, 0.8161], ["O", 0.405, 0.7531, 0.8679], ["O", 0.9222, 0.7194, 0.8625], ["O", 0.951, 0.2951, 0.5768], ["O", 0.4756, 0.9923, 0.9124], ["O", 0.7837, 0.4748, 0.9578], ["La", 0.6256, 0.6545, 0.6208], ["O", 0.0016, 0.3094, 0.9571], ["O", 0.944, 0.4673, 0.8881], ["O", 0.2113, 0.8348, 0.6148]]}, "definitions": "The barrier for holes is the channel's valence edge less the insulator's, and that for electrons is the insulator's conduction edge less the channel's. By our own rule, the glass's valence edge passes over one filled level for every 20 anions, which in oxides usually puts it 0.2 to 0.7 eV under the highest, and with nitrogen can put it further. Its conduction edge passes over up to as many empty levels that are spread over fewer than ten atoms.", "run_times": ["r²SCAN and HSE06 on the channel's crystal in our DFT code (8 atoms): 26 s on 16 vCPUs (Intel Xeon).", "melt, quench and vibrations of the glass with PET-MAD, 6 runs (100 atoms): 2,043 to 2,118 s each on 4 vCPUs (AMD EPYC).", "r²SCAN relaxation of the glass in our DFT code, 6 runs (100 atoms): 109 to 695 s each on 16 vCPUs (AMD EPYC, Intel Xeon).", "levels of the glass in our DFT code, once with HSE06 and twice with dielectric-dependent PBE0, 6 runs (100 atoms): 292 to 590 s each on 16 vCPUs (AMD EPYC, Intel Xeon).", "melt and quench of the insulator on the channel with PET-MAD, 10 runs (214 atoms): 455 to 1,209 s each on 16 vCPUs (AMD EPYC, Intel Xeon).", "r²SCAN relaxation of the stack in our DFT code, 10 runs (214 atoms): 122 to 352 s each on 16 vCPUs (AMD EPYC, Intel Xeon)."]}